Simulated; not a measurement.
{"formula": "Th2O(PO4)2", "space_group": "Cmce", "property": "point defect", "of": {"defect": "interstitial Li"}, "method": {"name": "HSE06 supercell at one k-point, with the atoms held where r²SCAN left them after a search in PBEsol, and corrected for its size", "program": "VASP 6.6.1, with our DFT code for the band gap and the permittivities, and pydefect 0.10.1 for the correction"}, "notes": ["Charges from +1 to −1 were calculated, in a supercell of 104 atoms whose images lie 11.7 Å apart. There, at one mean-value k-point, away from Γ, VASP relaxed seven defect structures with PBEsol, and then, with r²SCAN, the best at each charge that the defect held. A relaxation stops, often at its first step in the second functional, once it is predicted to gain under 4 meV more in the first or 8 meV in the second, and that gain is counted. One that runs out of steps may have up to 50 meV left. The size correction (after Kumagai and Oba) uses a static permittivity of 8.7 to 9.6 by axis.", "Only its likeliest places were calculated, so a lower one may have been missed. Only the nearest neighbours are listed, so longer bonds may be left out.", "The remaining notes are on the crystal's structure and ground state.", "The gap in r²SCAN is typically 20 to 30% too narrow, by our tests."], "caution": "Some of these results are doubtful; see the notes after them.", "structure": {"cell": {"a": 7.219, "b": 9.266, "c": 12.915}, "sites": [["Th", "8f", 0, 0.2072, 0.0725], ["P", "8f", 0, 0.1104, 0.3595], ["O", "4a", 0, 0, 0], ["O", "8f", 0, 0.0519, 0.6236], ["O", "8f", 0, 0.1462, 0.2448], ["O", "16g", 0.167, 0.1822, 0.416]], "relaxed_in": "r²SCAN", "starting_structure": "a calculated one from the Materials Project"}, "values": {"host_band_gap_eV": 6.95, "stable_charges": [1, 0], "further_charges_may_be_stable": true, "transition_levels": [{"charges": "+1/0", "above_valence_band_eV": 6.02, "below_conduction_band_eV": 0.93}]}, "ground_state": {"method": "r²SCAN", "program": "our DFT code", "energy_above_hull_meV_per_atom": 9, "magnetic_order": "none"}, "notes_on_the_results": {"notes": ["VASP then ran HSE06 on three of the defect's structures and on the perfect cell, with the atoms held. Those are the states that were stable in r²SCAN or might become so, and the hybrid hasn't tested any other charge. The valence-band top is the perfect cell's highest level, moved by r²SCAN's step from its k-point to the true top, and the gap of 7.0 eV is HSE06's by our DFT code. These values leave out spin–orbit coupling, which narrows the ground state's gap by 0.10 eV.", "The study in r²SCAN has these doubts. A charge more negative than 0 would be unusual for this defect, and isn't counted. Whether a charge more negative than 0 is stable isn't known, since that turns on an energy that this method can't give. The hybrid ran only on its structures, so a level beside a charge of −1 isn't settled here either.", "As the Fermi level rises through the gap, the defect's charge seems to go from +1 to 0, then −1. (+1/0) lies 6.02 eV above the valence-band top and 0.93 eV below the conduction-band bottom. (0/−1) isn't settled, and came out 6.31 eV above the valence-band top and 0.64 eV below the conduction-band bottom.", "Counting from the valence-band top, the study from r²SCAN's energies, in the same gap, has (+1/0) at 5.93 eV; (0/−1) at 6.22 eV. Not all of that study's levels are settled.", "At a charge of +1, it has 6 O at 2.22 to 2.59 Å. At a charge of 0, with one unpaired electron and 77% of the atoms' spin on two Th and one Li, it has 2 O at 1.95 to 2.03 Å, and one O atom has moved 0.8 Å away from it. At a charge of −1, it has 2 O at 1.97 to 2.04 Å, and one O atom has moved 1.0 Å away from it.", "Much of the conduction-band bottom lies on Th, whose 5f levels r²SCAN misplaces, so the defect's levels are less sure than usual. At a charge of −1 the defect has more electrons than its kind usually holds. The extra electrons may be trapped on the host's atoms beside it, and no run shows whether they would be lower if trapped far away.", "HSE06 often makes so wide a gap too narrow, by a few tenths of an eV or, in the widest, by over 2 eV, so levels may lie further from one edge or both than is given, and one just inside the true gap may be missed."], "on_the_method": {"known_error": "This sort of defect wasn't checked systematically, but donors' levels deeper than 0.1 eV were 0.3 eV from measured ones on average, and anion vacancies' 0.5 eV."}}, "run_times": {"this_property": ["Our DFT code, r²SCAN single point (26 atoms, 24 k-points): 16 s on 4 vCPUs (Intel Xeon).", "Our DFT code, HSE06 single point (26 atoms, 16 k-points): 49 s on 16 vCPUs (AMD EPYC).", "Our DFT code, r²SCAN single point with band energies (26 atoms, 75 k-points, bands at 4 k-points): 6 s on 16 vCPUs (AMD EPYC).", "Our DFT code, r²SCAN DFPT Γ-point phonons, permittivity and Born charges with their ground state (26 atoms, 24 k-points, further k-points of its own for the field's response): 84 s on 16 vCPUs (Intel Xeon).", "pydefect, finite-size charge corrections, 9 runs: 2 to 4 s each on 4 vCPUs, summing to 23 s.", "Its runs, timed or not, include those on the perfect crystal, and the semilocal search for the defect's structures."]}}